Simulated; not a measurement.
{"property": "capture of carriers at a defect's level", "host": "wurtzite AlN", "formula": "AlN", "space_group": "P6_3mc", "defect": "B on a site of Al next to B on a site of Al", "symbol": "B_Al–B_Al", "level": "(0/-1)", "method": "Every value is calculated by DFT, and not measured, in our plane-wave PAW DFT code. Each is under its method's name: the screened hybrid HSE06; DD-r²SCAN, which is r²SCAN with a share of 1/ε∞ = 0.236 of unscreened exact exchange; the middle-range hybrid HISS; or plain r²SCAN, whose gap is too narrow. The cell has 160 sites, on r²SCAN's lattice, with one mean-value k-point and smooth cutoffs centred on 480 eV (HSE06 and HISS) and 510 eV (DD-r²SCAN and r²SCAN). Each charge's start came from a search of many sites, shapes and spins in r²SCAN and HSE06, on an earlier build. HSE06 relaxed those starts. To find two states that a downhill path joins, one charge's structure is then given the other charge and relaxed. Each method relaxed both states at those spins, and followed each along the line through the minima, with closed shells kept unpolarised. Lower electronic states were searched for at both minima's structures, and not at the other points. The points take a looser SCF tolerance than the default, which moved a test's energy by under 0.2 meV. Where the carrier leaves its orbital on the defect, the difference of the two curves is extended as a straight line. Levels have Kumagai and Oba's correction (Phys. Rev. B 89, 195205), and count from that method's own band edges. The ions beyond the cell are added, as a second vibration that a point charge displaces, to the relaxation energies, Huang–Rhys factors, light, barriers and cross-sections. Cross-sections follow Alkauskas, Yan and Van de Walle (Phys. Rev. B 90, 075202), on each method's anharmonic curves. All take HSE06's electron–phonon coupling with the bands within 26 meV of the edge, uncorrected for the cell's charge, and a point charge's Sommerfeld factor at HSE06's harmonic mean mass. That analysis is by our own code. There is no spin–orbit coupling, dispersion term, vibrational entropy or narrowing of the gap by vibrations.", "lab_check": {"result": "This kind missed most of the marks that were set before it was compared with measurements. Only its levels passed. The figures are HSE06's, mostly for Si, Ge and GaN, and no gate oxide or silicon nitride was checked.", "levels": "Passed in HSE06 and DD-r²SCAN, and missed in the other two. 55 of 57 were found, and missed by 0.13 eV on average (10% of the gap), and by up to 0.67. DD-r²SCAN's missed by 0.13, HISS's by 0.18 and r²SCAN's by 0.28. Differences within a host missed by 0.14 eV, which is 90% of their mean size, though those over 0.2 eV had the right sign in 93% of pairs. The only three in oxides (Ga₂O₃ and ZnO) were all about 0.4 eV too shallow (34 to 71% of their depth). HSE06's gaps of GaN and AlN are 8% too narrow, and the other hybrids' 5 to 16% too wide. Oxides' gaps may be further off.", "relaxation_energies": "Missed. 20 were too large by 0.17 eV on average (53% of the measured mean), as an offset and not a factor, and the other hybrids' were larger still. In GaN about 0.07 eV of that comes from how the measured ones are defined. Changes within a host were good to 28%, and those over 0.1 eV had the right sign in 96% of pairs. Ten phonon energies were 37% too low, largely as they leave out the ions beyond the cell.", "light": "Missed. All 16 energies were too low, by 0.45 eV on average (17%; DD-r²SCAN's missed by 12% and HISS's by 11%) and by up to 1.3 in ZnO, though changes over 0.2 eV within a host all had the right sign. Ten widths in GaN were within 11% on average, but their order was unreliable.", "cross_sections": "Missed badly. 30 of 44 got a value. The 16 that release under three times their relaxation energy were off by a median factor of 10, and by up to 10⁵. The other 14 were off by a median factor of about 6,000, and by up to 10¹⁰ or more, nearly all too low, as were all 7 at attractive centres.", "barriers": "Missed. The cross-sections' own had a value for only 11, which missed by 0.02 eV on average, or as much as their size. Of the 16 classical barriers on the curves, 8 were under 0.1 eV, and the rest were 0.12 to 2.3 eV. So a high barrier or a small cross-section here doesn't show that the real capture is slow."}, "known_error": "A random sample, of 69 levels of 25 defects, was repeated in HSE06 in a cell about twice as large, at one k-point. In gaps over 2 eV the levels moved by 0.3% of the gap on average, the relaxation energies by 1.5% of their mean and the barriers by 5% of theirs. In narrower gaps those were 1.3%, 7% and 27%, the last mostly in a few cases. Cross-sections typically moved under twofold, but at worst by over 10⁵ (in Ge). By the later, fuller set of those repeats, about one in nine distances between the minima, and one in seven Huang–Rhys factors, moved by 10% or more. Searching 26 crossings in all coordinates changed their barriers by about 20% of their mean, and lowered 5 by over 0.1 eV. In a small cell, VASP's HSE06 repeated 172 sums of the two relaxation energies to 0.3% of their mean in the wider gaps, and to 0.5% in the narrower. In one more it ended in another electronic state, and was 55% higher. A barrier that rests on an extended curve is rough. Searching 61 defects again, with three times the random moves, found a lower state at 7 of their 183 stable charges (4%).", "definitions": "Q is the mass-weighted distance along the straight line from the higher charge's minimum (x = 0) to the lower's (x = 1). A charge's relaxation energy is its energy at the other's structure above its own minimum. Its phonon energy is from the cell's curvature along Q about that minimum, and its Huang–Rhys factor counts the phonons in its relaxation. A barrier on the curves is the least classical energy at which the two states meet, with the carrier at its band's edge. Tunnelling or a crossing off the line can make a real activation energy far lower, and a repulsive centre's field adds to it. Marcus's is (released − λ)²/4λ, for the mean relaxation energy λ, where the two are within twofold. A capture is inverted if it releases more than the final charge's relaxation energy. Light's energies are vertical ones, between the level and that band's edge. They're given where they lie in the gap and both charges keep the carrier on the defect, and don't show that it glows. A width is at half height, for a Gaussian. It takes one vibration along the line for all those in the cell, and so is narrower than they would give wherever soft and stiff ones both take part. A cross-section is for direct capture by many phonons alone, into one final structure, and is the coefficient over √(3kT/m), with the density-of-states mass. It leaves out capture through excited or hydrogen-like states, other vibrations, Auger capture and light, so a real one can be far larger. The carrier is taken to be in its band, though many oxides trap holes by themselves. A host's atom between the sites, with an empty site beside it, has sometimes just swung aside by about 1 Å, with its bonds whole. A small v is a vacancy.", "notes_with_values_in_HSE06_unless_they_name_another_method": ["Some of these results are doubtful; see the notes after them."], "band_gap_eV": {"HSE06": 5.59, "DD-r²SCAN": 6.65, "HISS": 6.62, "r²SCAN": 4.91}, "level_above_valence_band_eV": {"HSE06": 5.39, "DD-r²SCAN": 5.86, "HISS": 5.94, "r²SCAN": 4.77}, "distance_between_the_minima_u½Å": {"HSE06": 1.83, "DD-r²SCAN": 1.63, "HISS": 1.56, "r²SCAN": 1.89}, "longest_move_of_an_atom_Å": {"HSE06": 0.4, "DD-r²SCAN": 0.36, "HISS": 0.34, "r²SCAN": 0.42}, "part_of_each_relaxation_energy_from_ions_beyond_the_cell_eV": 0.2, "states": [{"charge": 0, "net_spin_μB": 0, "structure_in_HSE06": "One B lies 0.35 Å from a 4-fold site of Al, with 3 N at 1.55 to 1.57 Å. One B lies on a 4-fold site of Al, with 4 N at 1.58 to 1.71 Å. Those two atoms are 3.37 Å apart.", "relaxation_energy_eV": {"HSE06": 1.53, "DD-r²SCAN": 1.66, "HISS": 1.67, "r²SCAN": 1.56}, "phonon_energy_meV": {"HSE06": 51, "DD-r²SCAN": 63, "HISS": 67, "r²SCAN": 50}, "Huang_Rhys_factor": {"HSE06": 28.0, "DD-r²SCAN": 25.0, "HISS": 24.0, "r²SCAN": 29.0}}, {"charge": -1, "net_spin_μB": 1, "structure_in_HSE06": "One B lies 0.74 Å from a 4-fold site of Al, with 3 N at 1.58 to 1.59 Å. One B lies on a 4-fold site of Al, with 4 N at 1.52 to 1.72 Å. Those two atoms are 3.79 Å apart.", "relaxation_is_a_rough_one_from_an_extended_curve_in": "HSE06 and r²SCAN", "relaxation_energy_eV": {"HSE06": 1.14, "DD-r²SCAN": 1.15, "HISS": 1.13, "r²SCAN": 1.18}, "phonon_energy_meV": {"HSE06": 61, "DD-r²SCAN": 68, "HISS": 70, "r²SCAN": 61}, "Huang_Rhys_factor": {"HSE06": 17.0, "DD-r²SCAN": 16.0, "HISS": 15.0, "r²SCAN": 18.0}}], "electron_capture": {"reaction": "B_Al–B_Al(0) + e⁻ → B_Al–B_Al(-1)", "centre": "neutral", "energy_released_eV": {"HSE06": 0.2, "DD-r²SCAN": 0.79, "HISS": 0.68, "r²SCAN": 0.14}, "barrier_on_the_curves_eV": {"DD-r²SCAN": 0.05, "HISS": 0.07}, "Marcus's_barrier_eV": {"HSE06": 0.24, "DD-r²SCAN": 0.07, "HISS": 0.09, "r²SCAN": 0.28}, "absorbed_light_that_frees_the_carrier_eV": {"HSE06": 1.73, "DD-r²SCAN": 2.45, "HISS": 2.35, "r²SCAN": 1.7}, "direct_multiphonon_cross_section_at_300_K_cm²": {"HSE06": 2e-18, "DD-r²SCAN": 2.5e-15, "HISS": 1.1e-15, "r²SCAN": 3.8e-19}, "its_range_among_the_hybrids_in_decades": 3.1, "in_HSE06": {"coupling_eV_per_u½Å": 0.056, "coupling_taken_at": "B_Al–B_Al(-1)", "Sommerfeld_factor_at_300_K": 1.0, "coefficient_at_300_K_cm³_per_s": 4.2e-11, "cross_section_cm²": {"150 K": 1.4e-19, "450 K": 1.1e-17}, "its_activation_energy_near_300_K_eV": 0.12}}, "hole_capture": {"reaction": "B_Al–B_Al(-1) + h⁺ → B_Al–B_Al(0)", "centre": "attractive", "energy_released_eV": {"HSE06": 5.39, "DD-r²SCAN": 5.86, "HISS": 5.94, "r²SCAN": 4.77}, "barrier_rests_on_an_extended_curve_in": "r²SCAN", "barrier_on_the_curves_eV": {"HSE06": "over 2.5", "DD-r²SCAN": "over 2.5", "HISS": "over 2.5", "r²SCAN": "over 2.5"}, "Marcus's_barrier_eV": {"HSE06": "over 2.5", "DD-r²SCAN": "over 2.5", "HISS": "over 2.5", "r²SCAN": 2.1}, "emitted_light_eV": {"HSE06": 3.86, "DD-r²SCAN": 4.2, "HISS": 4.27, "r²SCAN": 3.21}, "its_width_at_0_K_eV": {"HSE06": 0.78, "DD-r²SCAN": 0.85, "HISS": 0.87, "r²SCAN": 0.77}, "doubts_on_the_cross_section": "In HSE06 the capture releases over three times its relaxation energy, where one vibration gives far too little, and other routes usually take over. An attractive centre often captures much faster through its hydrogen-like states.", "direct_multiphonon_cross_section_at_300_K_cm²": {"HSE06": "under 1e-24", "DD-r²SCAN": "under 1e-24", "HISS": "under 1e-24", "r²SCAN": "under 1e-24"}, "in_HSE06": {"coupling_eV_per_u½Å": 0.016, "coupling_taken_at": "B_Al–B_Al(-1)", "Sommerfeld_factor_at_300_K": 16.0}}, "agreement_between_methods": {"the_level_lies": {"in the gap's upper half": "HSE06, DD-r²SCAN, HISS and r²SCAN"}, "the_lower_barrier_on_the_curves_is": {"the electron's": "HSE06, DD-r²SCAN, HISS and r²SCAN"}, "the_electron's_capture_is": {"not inverted": "HSE06, DD-r²SCAN, HISS and r²SCAN"}, "the_hole's_capture_is": {"inverted": "HSE06, DD-r²SCAN, HISS and r²SCAN"}, "range_of_λ_among_the_hybrids_as_percent_of_its_mean": 5}, "atoms_in_HSE06": {"orbital_that_takes_the_carrier": "By Löwdin's projections at x = 0.5 and one k-point, which can make like atoms differ, it has 45% on B1 (mostly p), 6% on Al2 (mostly p) and 6% on Al1 (mostly p), and 4% on the half of the atoms that is furthest from the defect.", "bonds_and_near_distances_that_change_most_Å_from_0_to_-1": ["N4–B2 1.578 → 1.522", "Al5–N3 1.963 → 1.916", "Al4–N3 1.968 → 1.920", "N8–Al1 1.887 → 1.934", "Al3–N2 1.966 → 1.919", "N3–Al2 1.964 → 1.919"], "columns": "atom | place at x = 0, in Å from the defect's middle | move to x = 1, in Å | moments at x = 0 and 1, in μB | Bader charges likewise", "nearest_atoms": ["B1 | -1.68 0.10 0.06 | -0.35 0.18 0.10 | 0.00 0.33 | 2.19 1.64", "B2 | 1.68 -0.10 -0.06 | 0.05 -0.04 -0.02 | 0.00 0.00 | 2.17 2.18", "N1 | -1.48 -0.03 1.60 | -0.04 0.01 0.04 | 0.00 0.05 | -2.43 -2.43", "N2 | -1.48 1.51 -0.57 | 0.00 0.05 -0.03 | 0.00 0.07 | -2.42 -2.45", "N3 | -2.79 -0.81 -0.57 | -0.06 -0.04 -0.03 | 0.00 0.07 | -2.42 -2.45", "N4 | 0.41 -0.88 -0.58 | 0.16 -0.08 -0.04 | 0.00 0.00 | -2.27 -2.35", "N5 | 1.70 -0.06 1.61 | 0.01 -0.01 0.00 | 0.00 0.00 | -2.40 -2.40", "N6 | 1.70 1.50 -0.60 | 0.01 0.00 -0.01 | 0.00 0.00 | -2.38 -2.38", "N7 | 3.11 -0.87 -0.60 | 0.07 0.00 0.00 | 0.00 0.00 | -2.38 -2.39", "Al1 | -2.99 2.60 -0.06 | -0.01 -0.06 0.03 | 0.00 0.08 | 2.48 2.47", "Al2 | -4.52 -0.04 -0.06 | 0.05 0.04 0.03 | 0.00 0.09 | 2.48 2.47", "Al3 | -1.42 1.66 -2.52 | 0.00 0.00 0.01 | 0.00 0.01 | 2.48 2.48", "Al4 | -2.91 -0.93 -2.53 | 0.00 0.00 0.01 | 0.00 0.01 | 2.48 2.48", "Al5 | -2.90 -2.71 -0.06 | 0.00 0.01 -0.01 | 0.00 0.02 | 2.48 2.48", "N8 | -2.96 4.39 -0.67 | -0.01 -0.02 0.01 | 0.00 0.00 | -2.48 -2.48"]}, "curves_in_HSE06": {"columns": "x | Q in u½Å | the cell's energy in eV above its own minimum, of B_Al–B_Al(0) | of B_Al–B_Al(-1). Brackets mark a point that the curve leaves out, as one charge's electrons are changing their state there or before it, and a dash one that wasn't obtained.", "points": ["-1.66 | -3.04 | 2.814 | –", "-1.31 | -2.39 | 1.492 | –", "-0.82 | -1.50 | 0.568 | –", "-0.35 | -0.64 | 0.114 | (1.048)", "0.00 | 0.00 | 0.000 | (0.851)", "0.25 | 0.46 | 0.069 | 0.570", "0.50 | 0.91 | 0.297 | 0.293", "0.75 | 1.37 | 0.711 | 0.083", "1.00 | 1.83 | 1.332 | 0.000", "1.33 | 2.44 | 2.502 | 0.185", "1.59 | 2.91 | 3.670 | 0.620", "1.87 | 3.42 | 5.161 | 1.411", "2.16 | 3.95 | 6.921 | 2.606"]}, "host_crystal": {"primitive_cell_Å": ["3.1071 0.0000 0.0000", "-1.5536 2.6908 0.0000", "0.0000 0.0000 4.9789"], "supercell_matrix": [[-4, 0, 0], [1, -2, 2], [2, 5, 0]], "nearest_image_Å": 12.4, "means_over_directions_in_r²SCAN": {"optical_permittivity": 4.24, "static_permittivity": 8.23, "mean_longitudinal_optical_phonon_meV": 113}, "masses_of_one_band_and_valley_in_HSE06": {"electron": {"density_of_states": 0.3, "harmonic_mean": 0.3}, "hole": {"density_of_states": 1.6, "harmonic_mean": 0.64}}}, "notes_on_the_results": {"notes_with_values_in_HSE06_unless_they_name_another_method": ["This B_Al–B_Al(0) lies 0.11 eV above the lowest that was found at that charge, and so is metastable. The level between the two charges' lowest states is at 5.51 eV from the valence band's edge.", "B_Al–B_Al(-1) is never the lowest charge (a negative U), by at least 0.40 eV: 0 and -2 are equal at 5.11 eV from the valence band's edge.", "In the search for starts this pair at 0 lay above its separated parts at every Fermi level, so there it isn't bound, and would last only while they can't move."]}, "run_times": ["HSE06 relaxation and search for lower electronic states in our DFT code, 4 runs (160 atoms): 16 to 19 s each on one H100.", "HSE06 in our DFT code: both charges' relaxations, the points of both curves, and the searches for lower electronic states (160 atoms): 105 s on one H100.", "HSE06 relaxation of the perfect supercell, and band edges in the primitive cell, in our DFT code (160 atoms): 16 s on one H200.", "HSE06 electron–phonon couplings with the band edges in our DFT code (160 atoms): 82 s on one H100.", "DD-r²SCAN in our DFT code: both charges' relaxations, the points of both curves, and the searches for lower electronic states (160 atoms): 156 s on one H100.", "DD-r²SCAN relaxation of the perfect supercell, and band edges in the primitive cell, in our DFT code (160 atoms): 17 s on one H200.", "HISS in our DFT code: both charges' relaxations, the points of both curves, and the searches for lower electronic states (160 atoms): 186 s on one H100.", "HISS relaxation of the perfect supercell, and band edges in the primitive cell, in our DFT code (160 atoms): 34 s on one H200.", "r²SCAN in our DFT code: both charges' relaxations, the points of both curves, and the searches for lower electronic states (160 atoms): 455 s on 32 vCPUs (AMD EPYC 9755).", "r²SCAN relaxation of the perfect supercell, and band edges in the primitive cell, in our DFT code (160 atoms): 12 s on one H200."]}